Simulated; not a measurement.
{"material": "amorphous SiO₂/largely crystalline HfO₂ with an oxide layer of 75% Be and 25% Ta", "family": "dipole layers between amorphous silica and largely crystalline hafnia", "design": {"dopant": "Be", "codopant": "Ta", "share": 25}, "added_cations_1e14_per_cm2": {"Be": 5.44, "Ta": 1.81}, "method": "Learned potentials made this structure. NEP89 quenched the two films, and PET-MAD relaxed them, and then, with every mass set to 25 u, melted the middle of the stack at 5000 K, held it at 3200 K for 4.5 ps, cooled it to 1400 K in 9 ps and then to 100 K, and relaxed it. r²SCAN at 500 eV (PAW, Γ point, dipole correction) then relaxed it for up to 12 steps, towards 0.12 eV/Å. Atoms tagged 0 stayed where the potentials put them, and those tagged 2 moved as one body. The undoped stacks' and crystalline oxides' values were calculated beforehand in the DFT code, with the same PAW files. A threshold shift is the vacuum step of a blank, which is the same stack with a layer of HfO₂, less this stack's.", "check_against_measurements": "This method missed its check: for six elements, differences between mean shifts were 0.32 V off, where 0.25 was allowed and predicting no change gives 0.44. That supports a large change's direction, and not its size. The other quantities are unchecked. No measured shift was compared for Be.", "limits": "There is no silicon channel, gate metal or fixed charge, and the layer was put at the interface by hand. The potentials have no explicit long-range electrostatics. PET-MAD's energies favour large dipoles more than r²SCAN's do, so it probably exaggerates differences between layers. The slab's free faces can set its gap. The melt's height is fixed by an assumed volume for each oxide, which the added thickness mostly repeats.", "note": "This is one small glass. Its step scatters from glass to glass by 0.6 to 1.2 V, depending on the layer, so only the mean of many is a prediction. A state's shares are as the DFT code divides it among the atoms, and another division would give other shares.", "zero_of_the_shifts": "The blank only adds HfO₂ to HfO₂, which should shift nothing, yet its vacuum step lies 0.26 ± 0.05 V from that of the stack with no layer, for an unknown cause. So the zero of these shifts is unsure by about that much, and those from the blank were mostly more negative than the measured ones.", "threshold_shift_of_all_cells_V": {"mean": 0.172, "standard_error": 0.075, "cells": 128, "mean_from_the_stack_with_no_layer": 0.437}, "r2SCAN": {"vacuum_step_hafnia_less_silica_eV": -2.272, "slab_gap_eV": 3.759, "highest_filled_state_shares": {"O": 0.94, "Si": 0.04, "Hf": 0.0, "Be": 0.02, "Ta": 0.0}, "lowest_empty_state_shares": {"O": 0.35, "Si": 0.02, "Hf": 0.02, "Be": 0.02, "Ta": 0.6}, "threshold_shift_V": 0.269, "largest_force_left_eV_per_angstrom": 0.114, "dopants": {"Be": {"effective_coordination_number": 2.81, "oxygen_bond_angstrom": 1.536, "share_of_its_oxygens_on_Si": 0.62, "share_of_its_oxygens_on_Hf": 0.31}, "Ta": {"effective_coordination_number": 5.03, "oxygen_bond_angstrom": 1.952, "share_of_its_oxygens_on_Si": 0.45, "share_of_its_oxygens_on_Hf": 0.36}}, "Si_O_Si_bridges": 42, "oxygens_on_one_Si": 13, "O_O_bonds": 0}, "structure_from_the_learned_potentials": {"cell_angstrom": [10.5, 10.5, 29.0], "elements": "O O Si O Si Si Si O O O O Si O O O O O O O Si O Si O Si O Si Si O O Si O Si O O O O O Si O O Si O Si Si O O Si O O O O Si Si O O O Si O Si O O O O O O O O Si O Si Si O Hf O O Hf O Hf O O Hf O Hf O O O O O Hf Hf O O Hf O O O O Hf O O Hf O O O O O O O Hf Hf O O O O Hf O Hf O Hf Hf O O Hf Hf Hf O O Hf O O Hf O Hf O O O O Hf O Hf O O O O Be Ta Be O Be O Be Ta O O O O O Be O O Be O O", "tags": "0111000110110110100101010110110110111100010001011111101100011000100111012211111112222121122112112121121111221221212222211222112122222111221121211111111111111111111", "positions_angstrom": [[1.367, 3.552, 9.326], [0.005, 4.881, 11.363], [6.73, 5.092, 9.888], [3.99, 4.822, 13.508], [2.68, 0.043, 7.53], [1.785, 3.06, 7.829], [7.221, 2.867, 6.214], [4.087, 10.131, 12.964], [10.219, 7.475, 11.447], [1.906, 1.447, 7.762], [6.794, 8.672, 11.633], [3.459, 8.676, 12.593], [5.672, 4.278, 8.917], [1.515, 7.184, 16.036], [4.636, 7.474, 13.012], [3.459, 10.0, 8.876], [10.384, 10.116, 12.037], [0.466, 3.497, 6.904], [2.461, 7.602, 8.856], [1.261, 3.08, 15.456], [6.526, 1.433, 5.813], [1.221, 7.56, 14.477], [8.234, 2.994, 7.566], [7.036, 10.156, 10.836], [9.153, 5.465, 6.836], [5.781, 7.39, 11.744], [6.301, 2.475, 14.553], [6.089, 9.77, 7.047], [6.222, 1.273, 13.463], [4.985, 0.912, 12.474], [8.081, 5.749, 9.155], [0.525, 8.843, 11.198], [0.061, 2.225, 11.216], [5.876, 3.805, 6.427], [9.415, 1.023, 16.816], [1.998, 8.686, 11.83], [5.829, 6.319, 10.542], [0.873, 3.558, 10.887], [10.291, 7.312, 8.15], [7.688, 7.738, 7.625], [4.943, 3.433, 7.738], [5.627, 0.468, 11.054], [8.811, 6.591, 7.957], [9.366, 3.856, 6.684], [3.839, 0.305, 6.383], [4.197, 8.349, 10.994], [5.399, 0.698, 6.779], [2.283, 3.84, 11.658], [9.268, 0.509, 14.248], [6.592, 6.238, 12.908], [2.67, 8.366, 14.168], [10.299, 6.116, 12.378], [9.154, 1.698, 15.373], [5.242, 8.067, 8.837], [7.186, 4.212, 11.146], [10.192, 2.901, 15.055], [3.756, 8.474, 9.408], [8.5, 3.417, 5.295], [6.584, 8.789, 8.214], [4.105, 2.269, 12.468], [1.069, 6.34, 13.433], [1.533, 9.385, 7.234], [3.312, 3.668, 7.527], [7.314, 9.8, 9.263], [1.595, 3.922, 20.036], [0.505, 9.265, 9.627], [5.182, 1.82, 7.97], [0.053, 10.203, 13.7], [7.671, 2.293, 15.378], [3.153, 3.491, 12.945], [1.046, 8.33, 8.413], [8.231, 0.582, 11.273], [8.481, 9.582, 22.171], [4.983, 0.517, 23.698], [9.779, 6.75, 17.795], [1.537, 10.356, 18.256], [10.193, 9.427, 18.171], [4.989, 5.198, 18.307], [8.378, 6.747, 19.91], [4.967, 6.763, 19.734], [10.316, 2.94, 19.612], [10.229, 5.45, 21.89], [1.477, 4.331, 22.175], [3.231, 0.194, 21.886], [3.23, 5.441, 21.88], [6.706, 6.516, 17.872], [10.231, 0.199, 21.878], [7.036, 6.92, 15.258], [1.115, 5.767, 17.566], [6.731, 6.917, 23.272], [1.479, 0.516, 23.699], [3.182, 8.703, 18.067], [5.068, 0.028, 18.316], [1.477, 2.958, 23.649], [6.46, 4.016, 13.897], [0.032, 8.648, 14.234], [4.976, 2.959, 23.653], [8.403, 5.318, 18.471], [3.229, 2.915, 21.693], [6.992, 8.937, 17.7], [6.778, 2.588, 19.576], [8.478, 5.77, 23.705], [5.176, 9.341, 19.931], [3.099, 6.022, 18.171], [1.543, 9.214, 19.996], [1.14, 1.503, 19.305], [10.23, 8.173, 21.692], [6.73, 8.171, 21.688], [6.686, 7.905, 19.575], [10.231, 6.92, 23.277], [4.98, 5.768, 23.694], [8.482, 4.072, 20.098], [10.231, 2.923, 21.691], [8.66, 1.586, 19.54], [3.231, 6.914, 23.268], [3.23, 8.167, 21.684], [10.232, 1.666, 23.273], [6.732, 0.198, 21.881], [6.731, 1.664, 23.276], [3.258, 2.593, 19.521], [8.358, 9.321, 19.998], [8.482, 0.516, 23.699], [1.48, 9.581, 22.17], [3.231, 1.664, 23.277], [10.072, 7.952, 19.548], [4.916, 4.078, 20.042], [8.48, 8.211, 23.645], [3.028, 7.507, 19.678], [4.98, 8.209, 23.642], [8.482, 2.958, 23.647], [4.98, 4.326, 22.174], [6.731, 5.446, 21.883], [8.481, 4.333, 22.177], [3.901, 3.442, 17.818], [6.695, 1.12, 18.02], [6.804, 4.01, 18.166], [1.483, 8.21, 23.643], [4.982, 9.58, 22.17], [5.049, 1.55, 19.853], [8.428, 0.042, 18.229], [1.482, 5.769, 23.7], [1.696, 1.808, 16.346], [6.725, 2.919, 21.696], [10.119, 4.247, 18.082], [9.636, 1.055, 11.359], [5.252, 5.827, 14.514], [7.811, 6.613, 13.941], [5.089, 4.832, 16.132], [1.809, 0.624, 15.421], [2.19, 3.09, 14.144], [4.503, 3.375, 16.395], [3.403, 8.645, 16.125], [4.712, 9.879, 16.304], [1.178, 6.697, 19.559], [9.032, 6.016, 13.345], [1.547, 4.448, 16.221], [3.296, 0.862, 18.334], [6.978, 4.642, 12.545], [1.867, 9.849, 16.267], [1.399, 0.466, 13.996], [6.911, 7.561, 16.704], [4.454, 7.15, 15.669], [5.001, 2.338, 15.474]]}, "structure_after_r2SCAN": {"cell_angstrom": [10.5, 10.5, 29.0], "elements": "O O Si O Si Si Si O O O O Si O O O O O O O Si O Si O Si O Si Si O O Si O Si O O O O O Si O O Si O Si Si O O Si O O O O Si Si O O O Si O Si O O O O O O O O Si O Si Si O Hf O O Hf O Hf O O Hf O Hf O O O O O Hf Hf O O Hf O O O O Hf O O Hf O O O O O O O Hf Hf O O O O Hf O Hf O Hf Hf O O Hf Hf Hf O O Hf O O Hf O Hf O O O O Hf O Hf O O O O Be Ta Be O Be O Be Ta O O O O O Be O O Be O O", "tags": "0111000110110110100101010110110110111100010001011111101100011000100111012211111112222121122112112121121111221221212222211222112122222111221121211111111111111111111", "positions_angstrom": [[1.367, 3.552, 9.326], [0.051, 4.85, 11.356], [6.748, 5.07, 9.87], [4.062, 4.761, 13.455], [2.68, 0.043, 7.53], [1.785, 3.06, 7.829], [7.221, 2.867, 6.214], [4.131, 10.122, 12.954], [10.272, 7.447, 11.428], [1.906, 1.447, 7.762], [6.856, 8.644, 11.624], [3.521, 8.657, 12.557], [5.672, 4.278, 8.917], [1.636, 7.128, 15.995], [4.718, 7.458, 12.99], [3.459, 10.0, 8.876], [10.436, 10.08, 12.034], [0.466, 3.497, 6.904], [2.461, 7.602, 8.856], [1.364, 3.002, 15.359], [6.526, 1.433, 5.813], [1.31, 7.518, 14.45], [8.234, 2.994, 7.566], [7.088, 10.132, 10.831], [9.153, 5.465, 6.836], [5.848, 7.364, 11.726], [6.398, 2.408, 14.486], [6.089, 9.77, 7.047], [6.314, 1.219, 13.389], [5.046, 0.878, 12.433], [8.081, 5.749, 9.155], [0.571, 8.821, 11.185], [0.122, 2.191, 11.243], [5.876, 3.805, 6.427], [9.549, 0.916, 16.734], [2.04, 8.673, 11.815], [5.855, 6.3, 10.527], [0.91, 3.531, 10.883], [10.291, 7.312, 8.15], [7.688, 7.738, 7.625], [4.943, 3.433, 7.738], [5.669, 0.419, 11.02], [8.811, 6.591, 7.957], [9.366, 3.856, 6.684], [3.839, 0.305, 6.383], [4.22, 8.336, 10.983], [5.399, 0.698, 6.779], [2.345, 3.837, 11.601], [9.308, 0.457, 14.189], [6.666, 6.187, 12.863], [2.75, 8.324, 14.122], [10.368, 6.091, 12.355], [9.234, 1.633, 15.321], [5.242, 8.067, 8.837], [7.224, 4.168, 11.102], [10.274, 2.84, 15.018], [3.756, 8.474, 9.408], [8.5, 3.417, 5.295], [6.584, 8.789, 8.214], [4.202, 2.255, 12.374], [1.147, 6.314, 13.393], [1.533, 9.385, 7.234], [3.312, 3.668, 7.527], [7.314, 9.8, 9.263], [1.821, 3.718, 19.965], [0.505, 9.265, 9.627], [5.182, 1.82, 7.97], [0.105, 10.142, 13.688], [7.755, 2.234, 15.338], [3.225, 3.442, 12.862], [1.046, 8.33, 8.413], [8.289, 0.547, 11.268], [8.716, 9.326, 22.087], [5.218, 0.262, 23.614], [9.964, 6.594, 17.71], [1.768, 10.163, 18.243], [10.421, 9.275, 18.112], [5.2, 5.008, 18.228], [8.6, 6.521, 19.838], [5.189, 6.546, 19.661], [10.547, 2.74, 19.526], [10.463, 5.194, 21.806], [1.711, 4.075, 22.091], [3.466, -0.062, 21.802], [3.464, 5.186, 21.796], [6.924, 6.326, 17.794], [10.466, -0.056, 21.794], [7.122, 6.832, 15.21], [1.317, 5.636, 17.461], [6.965, 6.662, 23.188], [1.713, 0.26, 23.615], [3.407, 8.539, 17.977], [5.278, -0.155, 18.258], [1.711, 2.702, 23.565], [6.553, 3.954, 13.841], [0.102, 8.594, 14.24], [5.21, 2.704, 23.569], [8.627, 5.114, 18.385], [3.463, 2.66, 21.609], [7.212, 8.752, 17.637], [6.995, 2.388, 19.485], [8.712, 5.514, 23.621], [5.398, 9.118, 19.855], [3.306, 5.846, 18.087], [1.786, 8.99, 19.935], [1.374, 1.297, 19.286], [10.464, 7.917, 21.608], [6.964, 7.915, 21.604], [6.908, 7.692, 19.498], [10.465, 6.664, 23.193], [5.215, 5.513, 23.61], [8.712, 3.854, 20.003], [10.466, 2.668, 21.607], [8.9, 1.381, 19.459], [3.465, 6.659, 23.184], [3.465, 7.912, 21.6], [10.466, 1.41, 23.189], [6.966, -0.057, 21.797], [6.966, 1.408, 23.192], [3.476, 2.395, 19.44], [8.58, 9.102, 19.922], [8.716, 0.261, 23.615], [1.714, 9.326, 22.086], [3.465, 1.409, 23.193], [10.277, 7.748, 19.458], [5.159, 3.852, 19.96], [8.714, 7.956, 23.561], [3.253, 7.303, 19.58], [5.214, 7.954, 23.558], [8.717, 2.702, 23.563], [5.214, 4.071, 22.09], [6.966, 5.19, 21.799], [8.715, 4.078, 22.093], [4.082, 3.276, 17.754], [6.914, 0.924, 17.969], [7.024, 3.817, 18.084], [1.717, 7.954, 23.559], [5.216, 9.325, 22.086], [5.264, 1.335, 19.773], [8.65, -0.143, 18.147], [1.717, 5.513, 23.616], [1.813, 1.775, 16.299], [6.96, 2.664, 21.612], [10.372, 4.086, 18.014], [9.695, 1.015, 11.376], [5.336, 5.735, 14.454], [7.877, 6.555, 13.897], [5.232, 4.706, 16.07], [1.912, 0.561, 15.416], [2.256, 2.964, 14.025], [4.606, 3.263, 16.31], [3.583, 8.577, 16.03], [4.952, 9.739, 16.227], [1.386, 6.509, 19.474], [9.108, 5.974, 13.325], [1.713, 4.399, 16.046], [3.509, 0.692, 18.241], [7.051, 4.596, 12.494], [2.066, 9.787, 16.242], [1.442, 0.397, 14.013], [7.121, 7.41, 16.661], [4.494, 6.991, 15.623], [5.075, 2.243, 15.366]]}, "run_times": ["melt and quench of 2 cells with the learned potential PET-MAD, 64 runs (163 atoms): 3,108 to 7,064 s each on 4 vCPUs (AMD EPYC).", "r²SCAN relaxation, 128 runs (163 atoms): 104 to 1,560 s each on 16 vCPUs (AMD EPYC, Intel Xeon).", "HSE06 single point, 4 runs (163 atoms): 369 to 661 s each on 16 vCPUs (AMD EPYC, Intel Xeon)."]}